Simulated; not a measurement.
{"formula": "ScAgGa", "space_group": "Imm2", "property": "relaxed structure and formation energy", "method": {"name": "r²SCAN", "program": "dft", "known_error": "On alloys and other crystals with few anions or none in our tests, it missed measured formation enthalpies by 0.05 eV per atom and volumes by 1.5% on average. Its competing phases and elements may have used any of our builds. Put on one zero, their energies agreed within 0.13 meV per atom in nine of ten, but about one magnetic run in fifty ended in another state."}, "notes": ["A learned potential took the relaxation's first steps, and DFT finished it. No distortion of lower symmetry was looked for, except any that an order of spins or orbitals brings, so the crystal may be unstable against one.", "The hull is built from a list of measured and predicted phases of these elements, in the same method. Most of those were relaxed by a learned potential and then loosely by DFT, which in a few left the potential's cell as it was.", "In our tests the cohesive energies of 22 transition metals missed by 0.4 eV per atom on average, and a compound carries its elements' errors in proportion.", "The states at the Fermi level are averaged over about 0.1 eV.", "A label such as Sc1 counts that element's sites, in the structure's order.", "The formation energy is relative to hcp Sc (ferromagnetic in r²SCAN, unlike the real metal; the moments lower that metal by about 40 meV per Sc atom), fcc Ag and α-Ga."], "values": {"formation_energy_eV_per_atom": -0.475, "energy_above_hull_meV_per_atom": 0, "cohesive_energy_eV_per_atom": 3.72, "band_gap_eV": 0.0, "states_at_fermi_level_per_eV_per_atom": 0.39, "unenhanced_sommerfeld_coefficient_mJ_per_K2_per_mol_of_atoms": 0.91, "density_g_per_cm3": 6.66, "volume_Å3_per_atom": 18.49, "magnetic_order": "none", "dimensions_of_bonding": 3, "is_polar": true, "nearest_neighbours_Å": {"Ag–Ga": 2.57, "Sc–Ga": 2.95}, "neighbours": {"Sc1": "6 Ga (4 at 2.95 and 2 at 3.10 Å), 6 Ag (4 at 3.03 and 2 at 3.08 Å) and 2 Sc at 3.25 Å", "Sc2": "6 Ga (2 at 2.98 and 4 at 3.14 Å), 6 Ag (2 at 3.00 and 4 at 3.04 Å) and 2 Sc at 3.25 Å", "Ag": "3 Ga (2 at 2.57 and 1 at 2.58 Å), 6 Sc at 3.00 to 3.08 Å and 1 Ag at 3.14 Å", "Ga": "3 Ag (2 at 2.57 and 1 at 2.58 Å), 1 Ga at 2.77 Å and 6 Sc at 2.95 to 3.14 Å"}, "lowest_mixture_of_other_formulas": [{"formula": "Sc2AgGa2", "space_group": "P4/mbm", "share_of_atoms": 0.476, "formation_energy_eV_per_atom": -0.562, "structure_is_from": "OQMD"}, {"formula": "Sc2AgGa3", "space_group": "P3m1", "share_of_atoms": 0.286, "formation_energy_eV_per_atom": -0.56, "structure_is_by_analogy": true}, {"formula": "ScAg4", "space_group": "I4/m", "share_of_atoms": 0.238, "formation_energy_eV_per_atom": -0.187, "structure_is_from": "the Materials Project"}], "energy_above_that_mixture_meV_per_atom": -3}, "structure": {"cell": {"a": 4.445, "b": 6.496, "c": 7.685}, "sites": [["Sc", "2a", 0, 0, 0], ["Sc", "2b", 0, 0.5, 0.021], ["Ag", "4d", 0, 0.2415, 0.3448], ["Ga", "4d", 0, 0.287, 0.6777]], "relaxed_in": "r²SCAN", "before_relaxation": {"source": "a guess, made by putting other elements into another crystal's structure, and relaxing or resizing it with learned potentials", "space_group": "Imm2", "cell": {"a": 4.444, "b": 6.515, "c": 7.659}, "sites": [["Sc", "2a", 0, 0, 0], ["Sc", "2b", 0, 0.5, 0.0424], ["Ag", "4d", 0, 0.2317, 0.3561], ["Ga", "4d", 0, 0.2903, 0.6879]]}}, "notes_on_the_results": {"notes": ["Another structure of this formula, one from Alexandria in space group P-6m2, lies 8 meV per atom above the crystal.", "The relaxed crystal is itself among the listed phases, one built by analogy with a form of CeAgGa.", "No lower state came from starting with parallel or opposed spins."]}, "run_times": {"relaxation_and_ground_state": ["The learned potential PET-MAD, first guess at the structure, which DFT may not use (6 atoms): 10 s on 4 vCPUs (AMD EPYC).", "r²SCAN single point, 10 runs: from 9 s (6 atoms, 288 k-points, light settings) to 31 s (12 atoms, 144 k-points, spin-polarised, light settings) on 4 vCPUs (AMD EPYC), summing to 2.8 min.", "r²SCAN single point, 2 runs (12 atoms, spin-polarised, light settings): 21 s (192 k-points) and 26 s (144 k-points) on 16 vCPUs.", "r²SCAN relaxation (6 atoms, 360 k-points, 5 steps): 24 s on 4 vCPUs (AMD EPYC).", "r²SCAN relaxation (6 atoms, 768 k-points, 3 steps): 11 s on 16 vCPUs (AMD EPYC).", "r²SCAN single point with band energies (6 atoms, 500 k-points, bands at 348 k-points): 11 s on 16 vCPUs (AMD EPYC).", "Together these used 32 vCPU-minutes."]}}